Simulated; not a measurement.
{"series": "A free film of a compound in the phase α-PbO₂-type (Pbcn) with (110) faces, 2 layers of cations thick, at its crystal's own lattice, bare", "what_changes": "the compound", "about": "These values are gathered from the members' own records, and the series may have further members that aren't given here. A pair of members is compared in the methods that have both. The methods disagree on it if two put it in opposite orders, each by more than any stated margin, and it's otherwise too close to tell if one is within that margin. Signs are counted likewise. A percentage is null where the mean size is within the margin. Agreement between methods doesn't show that they're right.", "quantities": [{"quantity": "the mean surface energy of its two faces, in J/m²", "methods_and_checks": ["Single points, in VASP unless another code is named, on r²SCAN+rVV10 structures that the learned potential PET-MAD searched, at 0 K with static nuclei. One-shot HSE06 is HSE06's energy and levels on r²SCAN+rVV10's orbitals, without self-consistency. r²SCAN+rVV10's bare surface energies, as means over Wulff shapes, against 17 measured on oxides, nearly all by calorimetry on powders: 28% off on average (our mark is 25%), and 7 are too large in size; the changes between them are 79% off (mark 50%), and 37 of 49 go the right way. This missed our marks. The measurements disagree too: monoclinic ZrO2 has 3.45 J/m² by its heat of solution (Radha et al., 2009), and 1.93 by that of adsorbing water (Drazin and Castro, 2015). r²SCAN+rVV10's shifts of the outer atoms, against 18 from diffraction on TiO2, Al2O3, MgO and ZnO: 64% off on average (our mark is 40%), and 12 are too large in size; 16 of 18 have the right sign. This missed our marks. A search with twice the effort, from another seed, found a lower form, by over 0.02 J/m², in 0 of 40 bare films that keep their phase. The largest gain was 0.00 J/m², or 0% of their mean surface energy. The records give the forms so found, but a film with no such start may have missed as much."], "members": [{"member": "TiO2", "r²SCAN+rVV10": 1.226, "r²SCAN": 1.008, "PBEsol": 0.869, "LDA": 1.04, "one-shot HSE06": 0.836, "HSE06": 0.844}, {"member": "SnO2", "r²SCAN+rVV10": 1.631, "r²SCAN": 1.428, "PBEsol": 1.272, "LDA": 1.449, "one-shot HSE06": 1.314, "HSE06": 1.304}, {"member": "GeO2", "r²SCAN+rVV10": 1.568, "r²SCAN": 1.315, "PBEsol": 1.17, "LDA": 1.406, "one-shot HSE06": 1.156, "HSE06": 1.151}], "agreement": {"margin": 0.02, "all methods": {"on_each_member's_sign": {"agree": 3, "disagree": 0}, "on_each_pair's_order": {"agree": 3, "disagree": 0}}, "r²SCAN against r²SCAN+rVV10": {"on_each_member's_sign": {"agree": 3, "disagree": 0}, "on_each_pair's_order": {"agree": 3, "disagree": 0}, "mean_difference": -0.225, "mean_absolute_difference_as_percent_of_the_mean_size": 15.2, "mean_absolute_difference_in_changes_between_members_as_percent_of_their_mean_size": 12.3}, "PBEsol against r²SCAN+rVV10": {"on_each_member's_sign": {"agree": 3, "disagree": 0}, "on_each_pair's_order": {"agree": 3, "disagree": 0}, "mean_difference": -0.371, "mean_absolute_difference_as_percent_of_the_mean_size": 25.2, "mean_absolute_difference_in_changes_between_members_as_percent_of_their_mean_size": 10.1}, "LDA against r²SCAN+rVV10": {"on_each_member's_sign": {"agree": 3, "disagree": 0}, "on_each_pair's_order": {"agree": 3, "disagree": 0}, "mean_difference": -0.177, "mean_absolute_difference_as_percent_of_the_mean_size": 12.0, "mean_absolute_difference_in_changes_between_members_as_percent_of_their_mean_size": 5.9}, "one-shot HSE06 against r²SCAN+rVV10": {"on_each_member's_sign": {"agree": 3, "disagree": 0}, "on_each_pair's_order": {"agree": 3, "disagree": 0}, "mean_difference": -0.373, "mean_absolute_difference_as_percent_of_the_mean_size": 25.3, "mean_absolute_difference_in_changes_between_members_as_percent_of_their_mean_size": 23.5}, "HSE06 against r²SCAN+rVV10": {"on_each_member's_sign": {"agree": 3, "disagree": 0}, "on_each_pair's_order": {"agree": 3, "disagree": 0}, "mean_difference": -0.375, "mean_absolute_difference_as_percent_of_the_mean_size": 25.4, "mean_absolute_difference_in_changes_between_members_as_percent_of_their_mean_size": 22.2}}}, {"quantity": "the film's energy over the compound's usual crystal, in meV per cation", "methods_and_checks": ["Single points, in VASP unless another code is named, on r²SCAN+rVV10 structures that the learned potential PET-MAD searched, at 0 K with static nuclei. One-shot HSE06 is HSE06's energy and levels on r²SCAN+rVV10's orbitals, without self-consistency. r²SCAN+rVV10's bare surface energies, as means over Wulff shapes, against 17 measured on oxides, nearly all by calorimetry on powders: 28% off on average (our mark is 25%), and 7 are too large in size; the changes between them are 79% off (mark 50%), and 37 of 49 go the right way. This missed our marks. The measurements disagree too: monoclinic ZrO2 has 3.45 J/m² by its heat of solution (Radha et al., 2009), and 1.93 by that of adsorbing water (Drazin and Castro, 2015). r²SCAN+rVV10's shifts of the outer atoms, against 18 from diffraction on TiO2, Al2O3, MgO and ZnO: 64% off on average (our mark is 40%), and 12 are too large in size; 16 of 18 have the right sign. This missed our marks. A search with twice the effort, from another seed, found a lower form, by over 0.02 J/m², in 0 of 40 bare films that keep their phase. The largest gain was 0.00 J/m², or 0% of their mean surface energy. The records give the forms so found, but a film with no such start may have missed as much."], "members": [{"member": "TiO2", "r²SCAN+rVV10": 639.2, "r²SCAN": 528.2, "PBEsol": 448.9, "LDA": 536.7, "one-shot HSE06": 445.5, "HSE06": 451.6}, {"member": "SnO2", "r²SCAN+rVV10": 1029.4, "r²SCAN": 915.9, "PBEsol": 813.0, "LDA": 914.8, "one-shot HSE06": 855.9, "HSE06": 849.5}, {"member": "GeO2", "r²SCAN+rVV10": 899.4, "r²SCAN": 779.6, "PBEsol": 694.8, "LDA": 808.0, "one-shot HSE06": 704.4, "HSE06": 701.7}], "agreement": {"margin": 3.0, "all methods": {"on_each_member's_sign": {"agree": 3, "disagree": 0}, "on_each_pair's_order": {"agree": 3, "disagree": 0}}, "r²SCAN against r²SCAN+rVV10": {"on_each_member's_sign": {"agree": 3, "disagree": 0}, "on_each_pair's_order": {"agree": 3, "disagree": 0}, "mean_difference": -115.0, "mean_absolute_difference_as_percent_of_the_mean_size": 13.4, "mean_absolute_difference_in_changes_between_members_as_percent_of_their_mean_size": 2.3}, "PBEsol against r²SCAN+rVV10": {"on_each_member's_sign": {"agree": 3, "disagree": 0}, "on_each_pair's_order": {"agree": 3, "disagree": 0}, "mean_difference": -204.0, "mean_absolute_difference_as_percent_of_the_mean_size": 23.8, "mean_absolute_difference_in_changes_between_members_as_percent_of_their_mean_size": 6.7}, "LDA against r²SCAN+rVV10": {"on_each_member's_sign": {"agree": 3, "disagree": 0}, "on_each_pair's_order": {"agree": 3, "disagree": 0}, "mean_difference": -103.0, "mean_absolute_difference_as_percent_of_the_mean_size": 12.0, "mean_absolute_difference_in_changes_between_members_as_percent_of_their_mean_size": 5.9}, "one-shot HSE06 against r²SCAN+rVV10": {"on_each_member's_sign": {"agree": 3, "disagree": 0}, "on_each_pair's_order": {"agree": 3, "disagree": 0}, "mean_difference": -187.0, "mean_absolute_difference_as_percent_of_the_mean_size": 21.9, "mean_absolute_difference_in_changes_between_members_as_percent_of_their_mean_size": 5.5}, "HSE06 against r²SCAN+rVV10": {"on_each_member's_sign": {"agree": 3, "disagree": 0}, "on_each_pair's_order": {"agree": 3, "disagree": 0}, "mean_difference": -188.0, "mean_absolute_difference_as_percent_of_the_mean_size": 22.0, "mean_absolute_difference_in_changes_between_members_as_percent_of_their_mean_size": 4.6}}}, {"quantity": "the film's gap, in eV", "methods_and_checks": ["Single points, in VASP unless another code is named, on r²SCAN+rVV10 structures that the learned potential PET-MAD searched, at 0 K with static nuclei. One-shot HSE06 is HSE06's energy and levels on r²SCAN+rVV10's orbitals, without self-consistency. The crystals' ionisation energies in HSE06, one-shot or self-consistent, against 9 from photoemission on oxides and GaN: 7% off on average (our mark is 10%), and 3 are too large in size; the changes between them are 71% off (mark 50%), and 24 of 27 go the right way. This missed our marks. A search with twice the effort, from another seed, found a lower form, by over 0.02 J/m², in 0 of 40 bare films that keep their phase. The largest gain was 0.00 J/m², or 0% of their mean surface energy. The records give the forms so found, but a film with no such start may have missed as much. One-shot gaps are wider than self-consistent ones by 10% in TiO2, 32% in CeO2, and within 5% of them in our other compounds that had both."], "members": [{"member": "TiO2", "r²SCAN+rVV10": 3.29, "one-shot HSE06": 4.87, "HSE06": 4.5}, {"member": "SnO2", "r²SCAN+rVV10": 1.99, "one-shot HSE06": 3.06, "HSE06": 3.05}, {"member": "GeO2", "r²SCAN+rVV10": 2.69, "one-shot HSE06": 3.91, "HSE06": 3.92}], "agreement": {"margin": 0.05, "all methods": {"on_each_member's_sign": {"agree": 3, "disagree": 0}, "on_each_pair's_order": {"agree": 3, "disagree": 0}}, "one-shot HSE06 against r²SCAN+rVV10": {"on_each_member's_sign": {"agree": 3, "disagree": 0}, "on_each_pair's_order": {"agree": 3, "disagree": 0}, "mean_difference": 1.29, "mean_absolute_difference_as_percent_of_the_mean_size": 48.6, "mean_absolute_difference_in_changes_between_members_as_percent_of_their_mean_size": 39.2}, "HSE06 against r²SCAN+rVV10": {"on_each_member's_sign": {"agree": 3, "disagree": 0}, "on_each_pair's_order": {"agree": 3, "disagree": 0}, "mean_difference": 1.17, "mean_absolute_difference_as_percent_of_the_mean_size": 43.9, "mean_absolute_difference_in_changes_between_members_as_percent_of_their_mean_size": 13.1}}}, {"quantity": "the crystal's ionisation energy through the film's faces, as their mean, in eV", "methods_and_checks": ["Single points, in VASP unless another code is named, on r²SCAN+rVV10 structures that the learned potential PET-MAD searched, at 0 K with static nuclei. One-shot HSE06 is HSE06's energy and levels on r²SCAN+rVV10's orbitals, without self-consistency. The crystals' ionisation energies in HSE06, one-shot or self-consistent, against 9 from photoemission on oxides and GaN: 7% off on average (our mark is 10%), and 3 are too large in size; the changes between them are 71% off (mark 50%), and 24 of 27 go the right way. This missed our marks. A search with twice the effort, from another seed, found a lower form, by over 0.02 J/m², in 0 of 40 bare films that keep their phase. The largest gain was 0.00 J/m², or 0% of their mean surface energy. The records give the forms so found, but a film with no such start may have missed as much. One-shot gaps are wider than self-consistent ones by 10% in TiO2, 32% in CeO2, and within 5% of them in our other compounds that had both."], "members": [{"member": "TiO2", "r²SCAN+rVV10": 7.28, "one-shot HSE06": 7.94, "HSE06": 7.93}, {"member": "SnO2", "r²SCAN+rVV10": 8.09, "one-shot HSE06": 8.94, "HSE06": 8.9}, {"member": "GeO2", "r²SCAN+rVV10": 8.32, "one-shot HSE06": 9.14, "HSE06": 9.13}], "agreement": {"margin": 0.05, "all methods": {"on_each_member's_sign": {"agree": 3, "disagree": 0}, "on_each_pair's_order": {"agree": 3, "disagree": 0}}, "one-shot HSE06 against r²SCAN+rVV10": {"on_each_member's_sign": {"agree": 3, "disagree": 0}, "on_each_pair's_order": {"agree": 3, "disagree": 0}, "mean_difference": 0.777, "mean_absolute_difference_as_percent_of_the_mean_size": 9.8, "mean_absolute_difference_in_changes_between_members_as_percent_of_their_mean_size": 18.3}, "HSE06 against r²SCAN+rVV10": {"on_each_member's_sign": {"agree": 3, "disagree": 0}, "on_each_pair's_order": {"agree": 3, "disagree": 0}, "mean_difference": 0.757, "mean_absolute_difference_as_percent_of_the_mean_size": 9.6, "mean_absolute_difference_in_changes_between_members_as_percent_of_their_mean_size": 15.4}}}, {"quantity": "the mean surface stress, in N/m", "methods_and_checks": ["Single points, in VASP unless another code is named, on r²SCAN+rVV10 structures that the learned potential PET-MAD searched, at 0 K with static nuclei. One-shot HSE06 is HSE06's energy and levels on r²SCAN+rVV10's orbitals, without self-consistency. It hasn't been checked against measurements. A search with twice the effort, from another seed, found a lower form, by over 0.02 J/m², in 0 of 40 bare films that keep their phase. The largest gain was 0.00 J/m², or 0% of their mean surface energy. The records give the forms so found, but a film with no such start may have missed as much."], "members": [{"member": "TiO2", "r²SCAN+rVV10": -3.35}, {"member": "SnO2", "r²SCAN+rVV10": -1.77}, {"member": "GeO2", "r²SCAN+rVV10": -2.26}]}]}